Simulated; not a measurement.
{"material": "amorphous SiO₂/largely crystalline HfO₂ with an oxide layer of 75% La and 25% Lu", "family": "dipole layers between amorphous silica and largely crystalline hafnia", "design": {"dopant": "Lu", "codopant": "La", "share": 75}, "added_cations_1e14_per_cm2": {"La": 5.44, "Lu": 1.81}, "method": "Learned potentials made this structure. NEP89 quenched the two films, and PET-MAD relaxed them, and then, with every mass set to 25 u, melted the middle of the stack at 5000 K, held it at 3200 K for 4.5 ps, cooled it to 1400 K in 9 ps and then to 100 K, and relaxed it. r²SCAN at 500 eV (PAW, Γ point, dipole correction) then relaxed it for up to 12 steps, towards 0.12 eV/Å. Atoms tagged 0 stayed where the potentials put them, and those tagged 2 moved as one body. The undoped stacks' and crystalline oxides' values were calculated beforehand in the DFT code, with the same PAW files. A threshold shift is the vacuum step of a blank, which is the same stack with a layer of HfO₂, less this stack's.", "check_against_measurements": "This method missed its check: for six elements, differences between mean shifts were 0.32 V off, where 0.25 was allowed and predicting no change gives 0.44. That supports a large change's direction, and not its size. The other quantities are unchecked. No measured shift was compared for Lu.", "limits": "There is no silicon channel, gate metal or fixed charge, and the layer was put at the interface by hand. The potentials have no explicit long-range electrostatics. PET-MAD's energies favour large dipoles more than r²SCAN's do, so it probably exaggerates differences between layers. The slab's free faces can set its gap. The melt's height is fixed by an assumed volume for each oxide, which the added thickness mostly repeats.", "note": "This is one small glass. Its step scatters from glass to glass by 0.6 to 1.2 V, depending on the layer, so only the mean of many is a prediction. A state's shares are as the DFT code divides it among the atoms, and another division would give other shares.", "zero_of_the_shifts": "The blank only adds HfO₂ to HfO₂, which should shift nothing, yet its vacuum step lies 0.26 ± 0.05 V from that of the stack with no layer, for an unknown cause. So the zero of these shifts is unsure by about that much, and those from the blank were mostly more negative than the measured ones.", "threshold_shift_of_all_cells_V": {"mean": -0.518, "standard_error": 0.065, "cells": 128, "mean_from_the_stack_with_no_layer": -0.254}, "r2SCAN": {"vacuum_step_hafnia_less_silica_eV": -0.964, "slab_gap_eV": 4.013, "highest_filled_state_shares": {"O": 0.89, "Si": 0.0, "Hf": 0.01, "La": 0.04, "Lu": 0.05}, "lowest_empty_state_shares": {"O": 0.4, "Si": 0.0, "Hf": 0.59, "La": 0.01, "Lu": 0.0}, "threshold_shift_V": -0.932, "largest_force_left_eV_per_angstrom": 0.067, "dopants": {"La": {"effective_coordination_number": 5.94, "oxygen_bond_angstrom": 2.471, "share_of_its_oxygens_on_Si": 0.41, "share_of_its_oxygens_on_Hf": 0.59}, "Lu": {"effective_coordination_number": 4.94, "oxygen_bond_angstrom": 2.184, "share_of_its_oxygens_on_Si": 0.1, "share_of_its_oxygens_on_Hf": 0.8}}, "Si_O_Si_bridges": 44, "oxygens_on_one_Si": 8, "O_O_bonds": 0}, "structure_from_the_learned_potentials": {"cell_angstrom": [10.5, 10.5, 30.0], "elements": "O O O O Si Si O Si Si Si Si O O Si O O O O Si O O O Si O O O Si Si O Si Si Si Si O O O O Si O O O Si O Si O O O O Si O O O O O O Si Si O Si O O O O O Si O O O O Si O O Hf O O O O O O O O O O O O O O Hf O Hf O Hf O O Hf O O O O O Hf Hf O Hf O O O O O Hf O Hf Hf Hf O Hf O Hf O Hf O O O O O O Hf Hf Hf O Hf O O O Hf Hf Hf O O O O Hf Hf O O La La O La La Lu O O O Lu O O O O La La O O O", "tags": "11100110101111110100100100100100010101110111101110000011010011101010010111211112112221122211221212112121222222211222121212121112221211212112111211111111111111111111", "positions_angstrom": [[2.387, 1.366, 13.025], [2.261, 6.842, 13.297], [0.005, 5.376, 13.357], [1.158, 9.436, 7.56], [10.282, 9.322, 8.366], [6.146, 4.832, 10.738], [5.355, 0.854, 16.108], [3.871, 9.848, 6.874], [1.592, 2.724, 12.516], [7.702, 5.45, 6.825], [4.224, 0.013, 9.725], [1.386, 5.65, 11.207], [1.778, 3.071, 10.924], [9.849, 5.379, 14.837], [4.604, 7.07, 14.001], [8.062, 1.659, 13.84], [6.388, 6.367, 6.626], [1.196, 9.505, 12.264], [8.786, 3.986, 9.218], [4.925, 8.612, 6.704], [10.28, 4.272, 9.682], [4.45, 1.598, 9.195], [5.206, 7.167, 7.387], [9.554, 0.323, 12.195], [5.641, 7.363, 8.952], [8.546, 9.056, 5.786], [3.598, 7.716, 12.925], [4.771, 2.083, 7.682], [7.656, 3.997, 6.091], [1.305, 4.438, 10.149], [1.164, 9.407, 5.948], [3.706, 4.853, 8.282], [9.131, 0.048, 6.189], [4.931, 4.759, 9.512], [3.899, 6.18, 7.346], [7.628, 3.988, 10.431], [9.299, 10.493, 7.818], [9.608, 1.35, 13.511], [9.426, 8.153, 12.226], [4.032, 7.542, 11.376], [9.624, 7.906, 7.905], [10.198, 9.474, 11.611], [3.46, 9.325, 13.24], [8.698, 8.028, 13.692], [5.384, 9.456, 10.329], [0.422, 7.996, 5.54], [3.152, 0.167, 10.913], [6.349, 6.504, 11.059], [5.41, 7.744, 10.478], [3.931, 3.467, 7.45], [6.352, 2.299, 7.55], [4.395, 0.877, 6.639], [0.125, 0.099, 5.482], [2.744, 9.601, 5.689], [7.099, 7.787, 13.579], [2.558, 10.366, 12.355], [9.46, 7.758, 6.27], [8.725, 4.297, 15.077], [7.792, 2.586, 6.896], [8.871, 6.288, 6.049], [5.751, 4.195, 12.164], [0.026, 2.58, 12.843], [0.453, 5.151, 15.998], [8.246, 1.367, 5.907], [6.058, 7.236, 14.723], [8.867, 2.793, 8.107], [4.821, 3.341, 16.141], [2.251, 5.004, 8.981], [7.91, 5.144, 8.431], [1.476, 5.528, 12.787], [3.472, 9.816, 8.462], [10.347, 9.399, 9.996], [5.95, 2.346, 17.586], [5.901, 8.282, 15.95], [1.503, 9.548, 24.515], [6.484, 5.782, 15.244], [4.201, 4.068, 19.558], [8.044, 2.857, 20.875], [6.708, 3.992, 18.649], [6.745, 6.05, 24.518], [2.726, 9.67, 20.862], [2.244, 7.566, 18.746], [1.817, 7.798, 22.698], [9.56, 9.553, 24.465], [9.557, 6.058, 24.473], [8.043, 9.468, 20.809], [5.624, 2.109, 20.542], [5.598, 0.801, 24.086], [4.348, 4.308, 22.505], [8.19, 6.054, 22.996], [4.744, 8.085, 19.057], [6.277, 8.078, 20.349], [4.347, 0.801, 22.5], [7.073, 4.303, 22.702], [0.679, 6.273, 17.804], [7.072, 0.802, 22.702], [8.009, 5.671, 20.846], [4.303, 6.06, 24.463], [2.767, 6.28, 20.958], [0.217, 6.31, 20.001], [5.601, 4.302, 24.09], [7.33, 0.916, 20.353], [7.071, 7.802, 22.704], [6.139, 4.12, 20.592], [1.82, 0.801, 22.698], [9.6, 0.802, 22.512], [9.559, 2.552, 24.467], [6.746, 9.552, 24.518], [1.818, 4.304, 22.692], [2.935, 9.55, 22.982], [4.304, 9.553, 24.455], [0.642, 0.945, 20.391], [4.11, 0.642, 20.307], [0.355, 0.8, 24.093], [9.599, 4.304, 22.513], [5.597, 7.801, 24.09], [5.594, 6.099, 20.386], [0.356, 4.301, 24.094], [10.045, 7.92, 17.669], [0.353, 7.799, 24.096], [2.188, 4.983, 18.328], [1.502, 6.047, 24.516], [0.221, 9.382, 20.098], [1.502, 2.554, 24.509], [5.67, 9.976, 20.673], [7.524, 7.971, 18.763], [9.611, 4.625, 20.247], [2.938, 6.052, 22.985], [8.188, 9.552, 22.994], [4.305, 2.553, 24.454], [2.442, 3.039, 18.959], [6.746, 2.552, 24.514], [7.632, 2.34, 16.522], [9.295, 0.915, 19.555], [8.19, 2.552, 22.992], [1.466, 7.834, 20.533], [2.937, 2.553, 22.98], [6.852, 0.665, 18.467], [0.498, 3.097, 19.939], [9.6, 7.799, 22.512], [4.525, 6.108, 17.307], [3.849, 6.075, 19.275], [9.107, 9.331, 18.873], [4.347, 7.8, 22.502], [9.36, 10.382, 17.156], [3.076, 4.926, 15.911], [0.514, 9.175, 15.828], [4.023, 1.552, 18.41], [9.936, 2.361, 17.014], [6.682, 3.535, 14.218], [3.821, 8.222, 17.078], [2.72, 2.094, 20.834], [10.433, 1.065, 14.907], [9.46, 4.877, 18.224], [3.329, 1.275, 16.361], [2.211, 4.093, 13.268], [9.295, 6.944, 14.799], [1.465, 1.076, 18.674], [8.991, 9.374, 14.486], [7.355, 10.467, 15.807], [7.236, 5.943, 17.508], [2.636, 9.852, 16.334], [2.003, 2.881, 16.859], [2.021, 7.116, 16.312]]}, "structure_after_r2SCAN": {"cell_angstrom": [10.5, 10.5, 30.0], "elements": "O O O O Si Si O Si Si Si Si O O Si O O O O Si O O O Si O O O Si Si O Si Si Si Si O O O O Si O O O Si O Si O O O O Si O O O O O O Si Si O Si O O O O O Si O O O O Si O O Hf O O O O O O O O O O O O O O Hf O Hf O Hf O O Hf O O O O O Hf Hf O Hf O O O O O Hf O Hf Hf Hf O Hf O Hf O Hf O O O O O O Hf Hf Hf O Hf O O O Hf Hf Hf O O O O Hf Hf O O La La O La La Lu O O O Lu O O O O La La O O O", "tags": "11100110101111110100100100100100010101110111101110000011010011101010010111211112112221122211221212112121222222211222121212121112221211212112111211111111111111111111", "positions_angstrom": [[2.297, 1.551, 12.982], [2.216, 6.979, 13.213], [-0.115, 5.769, 13.236], [1.158, 9.436, 7.56], [10.282, 9.322, 8.366], [6.138, 4.885, 10.693], [5.131, 1.432, 15.982], [3.871, 9.848, 6.874], [1.51, 2.906, 12.457], [7.702, 5.45, 6.825], [4.199, 0.033, 9.73], [1.302, 5.773, 11.11], [1.841, 3.178, 10.885], [9.735, 5.83, 14.715], [4.497, 7.272, 14.021], [7.898, 2.057, 13.635], [6.388, 6.367, 6.626], [1.05, 9.754, 12.31], [8.786, 3.986, 9.218], [4.925, 8.612, 6.704], [10.278, 4.282, 9.641], [4.45, 1.598, 9.195], [5.206, 7.167, 7.387], [9.433, 0.627, 12.026], [5.641, 7.363, 8.952], [8.546, 9.056, 5.786], [3.538, 7.868, 12.87], [4.771, 2.083, 7.682], [7.656, 3.997, 6.091], [1.282, 4.502, 10.124], [1.164, 9.407, 5.948], [3.706, 4.853, 8.282], [9.131, 0.048, 6.189], [4.945, 4.794, 9.464], [3.899, 6.18, 7.346], [7.616, 4.018, 10.425], [9.299, 10.493, 7.818], [9.435, 1.722, 13.298], [9.243, 8.474, 12.148], [4.037, 7.606, 11.36], [9.624, 7.906, 7.905], [10.091, 9.738, 11.558], [3.371, 9.469, 13.178], [8.478, 8.43, 13.588], [5.374, 9.495, 10.318], [0.422, 7.996, 5.54], [3.087, 0.222, 10.881], [6.373, 6.554, 11.038], [5.422, 7.789, 10.471], [3.931, 3.467, 7.45], [6.352, 2.299, 7.55], [4.395, 0.877, 6.639], [0.125, 0.099, 5.482], [2.744, 9.601, 5.689], [6.881, 8.177, 13.412], [2.464, 10.536, 12.333], [9.46, 7.758, 6.27], [8.769, 4.596, 14.929], [7.792, 2.586, 6.896], [8.871, 6.288, 6.049], [5.644, 4.296, 12.096], [-0.091, 2.876, 12.58], [0.332, 5.773, 15.887], [8.246, 1.367, 5.907], [5.95, 7.667, 14.668], [8.867, 2.793, 8.107], [4.66, 3.96, 15.956], [2.251, 5.004, 8.981], [7.91, 5.144, 8.431], [1.361, 5.716, 12.69], [3.472, 9.816, 8.462], [10.362, 9.502, 9.976], [5.743, 3.011, 17.451], [5.752, 8.84, 15.758], [1.326, 10.322, 24.323], [6.532, 6.302, 15.268], [4.023, 4.805, 19.376], [7.875, 3.617, 20.7], [6.535, 4.657, 18.466], [6.569, 6.824, 24.326], [2.524, 10.445, 20.682], [2.061, 8.305, 18.547], [1.641, 8.572, 22.506], [9.384, 10.327, 24.274], [9.38, 6.832, 24.281], [7.872, 10.231, 20.642], [5.455, 2.853, 20.332], [5.421, 1.575, 23.895], [4.171, 5.082, 22.313], [8.013, 6.828, 22.804], [4.535, 8.887, 18.874], [6.059, 8.866, 20.17], [4.171, 1.575, 22.308], [6.896, 5.077, 22.51], [0.505, 6.98, 17.633], [6.895, 1.576, 22.51], [7.853, 6.419, 20.634], [4.127, 6.834, 24.271], [2.62, 7.055, 20.774], [0.068, 7.032, 19.85], [5.425, 5.076, 23.898], [7.176, 1.669, 20.185], [6.895, 8.576, 22.513], [5.955, 4.857, 20.398], [1.644, 1.575, 22.506], [9.423, 1.576, 22.32], [9.383, 3.326, 24.275], [6.57, 10.326, 24.326], [1.641, 5.078, 22.5], [2.759, 10.324, 22.79], [4.128, 10.327, 24.263], [0.491, 1.668, 20.223], [3.943, 1.385, 20.125], [0.178, 1.574, 23.901], [9.422, 5.078, 22.321], [5.42, 8.575, 23.899], [5.465, 6.847, 20.091], [0.179, 5.075, 23.902], [9.814, 8.59, 17.539], [0.176, 8.573, 23.904], [2.009, 5.712, 18.172], [1.325, 6.821, 24.324], [0.038, 10.116, 19.928], [1.326, 3.328, 24.317], [5.49, 10.737, 20.57], [7.301, 8.792, 18.591], [9.465, 5.354, 20.084], [2.761, 6.826, 22.793], [8.011, 10.326, 22.802], [4.128, 3.327, 24.262], [2.251, 3.77, 18.781], [6.569, 3.326, 24.322], [7.391, 2.918, 16.33], [9.126, 1.663, 19.373], [8.013, 3.326, 22.801], [1.303, 8.584, 20.338], [2.76, 3.327, 22.788], [6.654, 1.342, 18.327], [0.343, 3.826, 19.786], [9.423, 8.573, 22.32], [4.323, 6.835, 17.125], [3.664, 6.808, 19.075], [8.927, 10.074, 18.711], [4.17, 8.574, 22.31], [9.162, 11.072, 16.979], [2.919, 5.593, 15.756], [0.315, 9.799, 15.654], [3.833, 2.259, 18.232], [9.729, 3.012, 16.781], [6.582, 3.991, 14.192], [3.63, 8.937, 16.872], [2.558, 2.834, 20.649], [10.275, 1.518, 14.692], [9.285, 5.594, 18.068], [3.121, 1.952, 16.178], [2.047, 4.288, 13.234], [9.073, 7.333, 14.66], [1.289, 1.787, 18.5], [8.734, 9.793, 14.363], [7.129, 11.029, 15.667], [7.127, 6.696, 17.524], [2.429, 10.535, 16.099], [1.834, 3.589, 16.702], [1.807, 7.821, 16.131]]}, "run_times": ["melt and quench of 2 cells with the learned potential PET-MAD, 64 runs (164 atoms): 2,238 to 6,788 s each on 4 vCPUs (AMD EPYC, Intel Xeon).", "r²SCAN relaxation, 128 runs (164 atoms): 142 to 1,430 s each on 16 vCPUs (AMD EPYC, Intel Xeon).", "HSE06 single point, 4 runs (164 atoms): 454 to 847 s each on 16 vCPUs (AMD EPYC, Intel Xeon)."]}